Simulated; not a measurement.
{"step": "RuCl2(CO)3* + AlCl3* → RuCl(CO)3* + AlCl4*", "face": "RuAl(110)", "about": "Part of a network of reactions for the thermal atomic layer deposition of RuAl on itself. The slab was cut from the crystal at rev-vdW-DF2's lattice (a = 2.993 Å), and is 6.3 Å thick, with its lowest 50% of atoms held and Al and Ru outermost. In rev-vdW-DF2 its surface energy is 42% above that of the lowest face that was tried, (100), at chemical potentials midway between those of the film's equilibria with its two neighbouring solids. In rev-vdW-DF2's tests of this slab with Cl, CO and an adatom, a finer k-mesh than the energies' moved an energy of adsorption by up to 0.007 eV (0.4%), a wider cell (where the site was the same) by 0.01 eV (0.6%), and more held layers by 0.05 eV (2.7%), where the percentages are of those energies' mean size. The clean slab has no moment in rev-vdW-DF2, but r²SCAN+rVV10 has a magnetic state that is 1 meV an atom lower, which isn't used.", "method": "Plane-wave PAW DFT in our DFT code. rev-vdW-DF2 made the structures and vibrations, from starts that learned potentials proposed, and r²SCAN+rVV10, optB88-vdW and RPBE are single points on those structures. optB88-vdW is close kin to rev-vdW-DF2, so their agreement shows little, and RPBE has no dispersion, so it binds large fragments too weakly. A star marks what is adsorbed. Each fragment is alone in its cell on a clean face, where a film that grows is crowded and rough. Energies are electronic, with no zero-point energy unless they say so. The slab is Al56Ru56, with its lowest 56 atoms held, in a cell of 1.77 nm² by 25 Å, with a dipole correction. Its k-mesh is 2×2 shifted for structures and 3×3 shifted for energies, which are extrapolated from a Gaussian smearing of 0.2 eV. Each energy had a search for lower electronic states. rev-vdW-DF2's also tested for a magnet, and the other methods have spin only where it found one. Wavenumbers are with the slab held still, so by the reduced mass the stretch of a bond to one of its atoms is too low, by up to about half where that atom is much the lighter. Reactants and products are each at their lowest found, and apart, from runs that aren't among those timed here. For a metal complex that any cycle doses, a whole silane, H2, O2, O3 and N2O, that is only among the forms in which it lands from the gas. Atoms count as bonded within 1.22 times the sum of their covalent radii plus 0.1 Å, and hollows of different stacking aren't told apart.", "search": "The learned potential PET-MAD began 36 scans and 80 guesses with the bonds half made, and refined the lowest, which it also tried at 24 other places. Another learned potential climbed from 32 copies of the lowest tops. DFT tried 3 of the lowest paths, and a lower one may exist. Moves between sites and conformers are taken to be faster than the step. One calculator jumped between all these structures, which is the likely cause of any warning on its trajectory's energy.", "known_errors": ["Against 15 barriers of small molecules on Ru, Rh, Ir and NiAl, derived from measurements (three are those of functionals that match molecular beams, one of them RPBE), the mean absolute error was 0.41 eV (46% of the mean size) in rev-vdW-DF2, 0.50 (55%) in r²SCAN+rVV10, 0.35 (39%) in optB88-vdW and 0.16 (18%) in RPBE. On average rev-vdW-DF2 put the 7 from the gas 0.56 eV (77%) too low, the 5 splittings on the surface 0.29 eV (31%) too low and the 3 recombinations 0.28 eV (22%) too high. In rev-vdW-DF2, 29 differences between them of over 0.2 eV (0.87 on average) were 58% off, and 86% had the right sign. So rev-vdW-DF2 missed our pass mark (0.2 eV and 25%, with differences under 50% off and 85% right in sign). RPBE met it. Trends between faces are barely tested. No measured case had a halogen, a precursor or a large ligand, or was on Mo or a silicide.", "In all 26 whole reactions that were checked against tabulated enthalpies (of metal halides, carbonyls and RuO₄), all four methods put the way from the gaseous precursor to the film too far uphill, by a mean 1.6 to 1.9 eV a molecule (47% to 57% of the mean size). Their spread doesn't show this error, and how it's shared among the steps is unknown.", "A random 162 steps were searched again on PET-MAD alone, about three times as hard and from another seed. In rev-vdW-DF2 its top was over 0.1 eV lower (about 14% of a typical barrier) in 24, and that much higher in 11. Only 10 of the lower ones were converged saddles that lead to the products, and those were at most 0.5 eV lower.", "As a test of the program alone, VASP made r²SCAN+rVV10 single points on the same structures for 1099 steps of smaller fragments without spin. Its barriers differed from our DFT code's by a mean 0.004 eV (0.6% of their mean size), and by at most 0.03."], "outcome": "The top is a saddle that was converged on DFT's forces, with a negative curvature along its mode. DFT relaxations from its two sides gave the structures before and after it. Those could stop at 0.05 eV/Å, so either may be a shelf and no true minimum.", "top_above_the_reactants_eV": {"rev-vdW-DF2": 1.67, "r²SCAN+rVV10": 2.01, "optB88-vdW": 1.44, "RPBE": 1.68, "range": "0.57 eV, 34% of their mean size (0.57 eV without RPBE)"}, "reaction_energy_eV": {"rev-vdW-DF2": -0.2, "r²SCAN+rVV10": -0.19, "optB88-vdW": -0.23, "RPBE": -0.1, "range": "0.13 eV, 72% of their mean size (0.04 eV without RPBE)", "signs": "agree"}, "rates": {"about": "By transition-state theory, at kT/h over the highest in free energy of the top and the two sides, with no tunnelling, diffusion or count of equivalent paths. Where two fragments meet, a constant is per site, and is to be multiplied by both coverages. The adsorbate's atoms vibrate harmonically on a rigid slab, with imaginary modes and those under 50 cm⁻¹ raised to that, which understates the entropy of what is loosely bound.", "°C": [200, 300, 400], "forward": {"rev-vdW-DF2_zero_point_change_to_the_top_eV": 0.01, "rev-vdW-DF2_prefactor_over_the_top_at_300_°C_per_s": "5.9e+12", "log10_rate_constant_per_s": {"rev-vdW-DF2": [-5.1, -2.0, 0.2], "r²SCAN+rVV10": [-8.7, -5.0, -2.4], "optB88-vdW": [-2.7, 0.0, 1.9], "RPBE": [-5.2, -2.1, 0.1], "range": [6.0, 5.0, 4.3], "range_without_RPBE": [6.0, 5.0, 4.3]}}, "backward": {"rev-vdW-DF2_zero_point_change_to_the_top_eV": 0.01, "rev-vdW-DF2_prefactor_over_the_top_at_300_°C_per_s": "3.4e+13", "log10_rate_constant_per_s": {"rev-vdW-DF2": [-6.5, -3.0, -0.5], "r²SCAN+rVV10": [-10.1, -6.0, -3.1], "optB88-vdW": [-4.5, -1.3, 0.9], "RPBE": [-5.6, -2.2, 0.2], "range": [5.6, 4.7, 4.0], "range_without_RPBE": [5.6, 4.7, 4.0]}}}, "in_rev-vdW-DF2": {"apart": {"RuCl2(CO)3*": "Ru to 2 Al and 2 Ru; C to 1 Al and 2 Ru (×2); O to 1 Ru (×2); Cl to 2 Ru (×2)", "AlCl3*": "Al to 1 Al and 2 Ru; Cl to 1 Ru (×2)", "AlCl4*": "Cl to 1 Ru (×2); Cl to 1 Al", "RuCl(CO)3*": "Ru to 2 Al and 2 Ru; C to 1 Al and 2 Ru (×3); O to 1 Ru (×2); Cl to 2 Ru"}, "along_the_path": {"before": {"eV_against_the_top_on_the_structures_mesh": -0.19, "parting_Ru1–Cl9_Å": 2.65, "forming_Cl9–Al10_Å": 4.21, "bonded": "Ru to 1 Al and 2 Ru; C to 1 Ru; C to 1 Al and 1 Ru; O to 1 Ru; Cl to 1 Ru; Cl to 1 Al and 1 Ru (×2)"}, "top": {"eV_against_the_top_on_the_structures_mesh": 0.0, "parting_Ru1–Cl9_Å": 2.72, "forming_Cl9–Al10_Å": 3.02, "bonded": "Ru to 1 Al and 2 Ru; C to 1 Ru; C to 1 Al and 1 Ru; O to 1 Ru; Cl to 1 Ru (×4)"}, "after": {"eV_against_the_top_on_the_structures_mesh": -0.46, "parting_Ru1–Cl9_Å": 4.04, "forming_Cl9–Al10_Å": 2.26, "bonded": "Ru to 1 Al and 2 Ru; C to 1 Ru; O to 1 Ru; C to 1 Al and 1 Ru; Cl to 1 Ru (×3); Al to 1 Al; Cl to 1 Al and 1 Ru"}}, "at_the_top": {"bonds_to_the_slab_Å": {"Ru1–Al(s)": [2.52], "Ru1–Ru(s)": [2.9, 3.01], "C4–Ru(s)": [1.98], "C6–Ru(s)": [1.98], "C6–Al(s)": [2.36], "O7–Ru(s)": [2.27], "Cl8–Ru(s)": [2.39], "Cl9–Ru(s)": [2.48], "Cl11–Ru(s)": [2.65], "Cl12–Ru(s)": [2.7]}, "own_bonds_Å": {"Ru1–C2": 1.91, "C2–O3": 1.15, "Ru1–C4": 2.14, "C4–O5": 1.19, "Ru1–C6": 1.96, "C6–O7": 1.33, "Ru1–Cl8": 2.44, "Ru1–Cl9": 2.72, "O7–Al10": 1.84, "Al10–Cl11": 2.28, "Al10–Cl12": 2.3, "Al10–Cl13": 2.1}, "bader_charge_e": -1.99, "bader_charges_e": {"Ru1": 0.49, "C2": 0.99, "O3": -1.08, "C4": 0.72, "O5": -1.1, "C6": 0.14, "O7": -1.27, "Cl8": -0.47, "Cl9": -0.54, "Al10": 2.38, "Cl11": -0.73, "Cl12": -0.74, "Cl13": -0.77}, "work_function_eV": {"clean": 4.91, "with_it": 5.59}, "d_band_centre_of_the_bonded_atoms_when_clean_eV": -0.83, "largest_move_of_a_slab_atom_Å": 0.19, "wavenumbers_cm-1": "78i 35 41 52 57 62 72 79 84 88 93 109 122 144 162 166 169 194 201 219 222 248 265 283 295 305 341 407 411 425 438 472 487 510 556 670 1106 1755 2021", "structure_Å": "Ru1 0.00 0.00 2.22; C2 -0.70 -0.08 4.00; O3 -1.16 -0.18 5.05; C4 -0.48 -2.08 2.06; O5 -0.75 -2.85 2.92; C6 -1.69 0.82 1.65; O7 -2.49 1.65 2.33; Cl8 2.39 -0.38 2.53; Cl9 0.38 2.69 2.38; Al10 -2.51 3.39 2.92; Cl11 -4.68 3.83 2.41; Cl12 -1.87 5.53 2.37; Cl13 -2.24 3.30 5.00; Al(s) -0.23 0.69 -0.19; Ru(s) -0.18 -1.97 0.11; Ru(s) 2.17 -0.21 0.15; Ru(s) -2.67 1.49 0.07; Ru(s) -0.16 3.29 0.03; Ru(s) -5.12 4.94 0.04; Ru(s) -2.63 6.68 0.05"}}, "notes": ["Whatever has over nine atoms other than H is in a wider cell than the rest. Each energy is taken against its own cell's clean slab."], "run_times": ["a search for a fragment's poses with the learned potential PET-MAD (121 atoms): 1,411 s on 16 vCPUs (AMD EPYC).", "a search for a step's saddles with the learned potential PET-MAD (125 atoms): 6,460 s on 16 vCPUs (Intel Xeon).", "rev-vdW-DF2 search for a saddle and its ends in our DFT code, with the learned potential PET-MAD choosing the steps, 3 runs (125 atoms): 1,787 to 8,601 s each on 16 vCPUs (Intel Xeon).", "rev-vdW-DF2 relaxation of a slab in our DFT code (112 atoms): 59 s on 16 vCPUs (Intel Xeon).", "rev-vdW-DF2 single point on a slab in our DFT code, with a search for lower electronic states, 3 runs (112 to 125 atoms): 43 to 1,091 s each on 16 vCPUs (AMD EPYC, Intel Xeon).", "r²SCAN+rVV10 single point on a slab in our DFT code, with a search for lower electronic states, 2 runs (112 to 125 atoms): 177 to 486 s each on 16 vCPUs (AMD EPYC, Intel Xeon).", "optB88-vdW single point on a slab in our DFT code, with a search for lower electronic states, 2 runs (112 to 125 atoms): 137 to 302 s each on 16 vCPUs (Intel Xeon).", "RPBE single point on a slab in our DFT code, with a search for lower electronic states, 2 runs (112 to 125 atoms): 69 to 71 s each on 16 vCPUs (AMD EPYC).", "searches for saddles and their ends with a learned potential, and not DFT (125 atoms): 14 s on one shared H100.", "rev-vdW-DF2 relaxation of a held top in our DFT code, with the learned potential PET-MAD choosing the steps (125 atoms): 205 s on 16 vCPUs (Intel Xeon).", "rev-vdW-DF2 force constants of an adsorbate by finite differences in our DFT code, 3 runs (125 atoms): 637 to 1,280 s each on 16 vCPUs (AMD EPYC, Intel Xeon)."]}